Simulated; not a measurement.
{"title": "The residual resistivity of NiAl (CsCl type) with Rh on sites of Ni, 2.8 for each 100 of all its sites, which is 6% of its Ni sites", "composition, at.%": {"Ni": 47.2, "Al": 50.0, "Rh": 2.8}, "the perfect crystal": "NiAl (CsCl type), Pm-3m (221)", "series": ["The residual resistivity of NiAl (CsCl type) with Rh on sites of Ni", "The residual resistivity of NiAl (CsCl type) with defects, about 3 for each 100 of all the crystal's sites", "The residual resistivity of aluminides with Rh on sites of the other element, about 3 for each 100 of all the crystal's sites"], "method": "The Kubo–Greenwood formula, summed by our own script on the levels and velocities of plane-wave PAW DFT in VASP 6.6.1, in r²SCAN, PBEsol and LDA, all on structures that PBEsol relaxed at 400 eV on 2×2×2 k-points. Each method has one self-consistent run on each cell, on 8 other inequivalent k-points, at 400 eV, with a Gaussian smearing of 0.1 eV and the PBE PAW datasets Al, Ni and Rh. These cells have no spin, since PBEsol, begun with parallel moments, had kept none over 0.15 μB by the end of its relaxation, though its iterations can lose weak ones. A periodic cell conducts perfectly by itself, so each one's conductivity, as a mean over directions, was summed with an added scattering rate η of 0.1 to 0.5 eV (a Lorentzian's half width), and fitted to 1/(ρ + aη) + cη. The result is the cells' mean ρ, and the extrapolation is our own. The atoms are at rest, so it leaves out phonons, as well as grain boundaries, surfaces, spin–orbit coupling and localisation beyond the cell.", "structures found by": "Three supercells of different shapes each had 106 Ni and 106 Al sites. In each, 6 random Ni atoms were replaced by Rh. Each cell was shaken and relaxed on the learned potential PET-MAD, and PBEsol then relaxed its atoms and its cell. The disorder is frozen in, and wasn't annealed. We didn't calculate whether the crystal would hold so much, or would hold it in this form, so a real film may instead have other defects, clusters or a second phase.", "our tests": "We compared about 680 of our results with about 3 defects for each 100 sites, in PBEsol, with the dilute limit by another method and program, which they needn't match exactly. In hosts with ample carriers, about 530 defects with no spin gave a median of 0.99 times that limit, with four fifths between 0.78 and 1.22 times, and all between 0.3 and 2.5. Another 70 weak scatterers, whose limit is under 5 µΩ·cm, gave 0.8 to 2.3 times, and 34 that were run with spin 0.2 to 1.9. In semimetals and other hosts with few carriers, 46 gave 0.1 to 3.3 times. That leaves out the cases that we call unresolved and ten whose guests lay in another place, and no larger amount was compared. The functionals share these errors, so their spread is no bound on them.", "lab check": "This method narrowly passed its lab check on crystals. r²SCAN (or PBEsol, for three with moments) was off by a factor of 1.32 on average, where our limit for passing is 1.35, against the measured residual resistivities of 21 crystals with 2 to 26% of vacancies or solutes. It gave 0.6 to 1.3 times the measured value, but 3.5 times for one nitride whose perfect crystal is unstable. It put in the right order all ten pairs that differ only in amount, and whose measured values differ by over 20%. None had interstitials or exchanged atoms, and none was of NiAl, TiN, Ru, Mo, Rh or Ir.", "results": {"r²SCAN": {"the residual resistivity, in µΩ·cm": 6.7, "the same from each cell alone, µΩ·cm": [6.6, 6.7, 6.9], "the same from η of 0.2 to 0.6 eV, µΩ·cm": 7.4, "the same for the perfect crystal, which should give zero, µΩ·cm": 0.3, "states at the Fermi level, per eV and atom": 0.41, "the perfect crystal's states there": 0.38}, "PBEsol": {"the residual resistivity, in µΩ·cm": 6.3, "the same from each cell alone, µΩ·cm": [6.0, 6.2, 6.6], "the same from η of 0.2 to 0.6 eV, µΩ·cm": 6.9, "the same for the perfect crystal, which should give zero, µΩ·cm": 0.3, "states at the Fermi level, per eV and atom": 0.42, "the perfect crystal's states there": 0.39}, "LDA": {"the residual resistivity, in µΩ·cm": 6.1, "the same from each cell alone, µΩ·cm": [5.8, 6.0, 6.5], "the same from η of 0.2 to 0.6 eV, µΩ·cm": 6.7, "the same for the perfect crystal, which should give zero, µΩ·cm": 0.3, "states at the Fermi level, per eV and atom": 0.41, "the perfect crystal's states there": 0.39}}, "the methods' range, as % of their mean": 9, "the resistivity over the number of defects for each 100 of all the sites, µΩ·cm": {"r²SCAN": 2.4, "PBEsol": 2.2, "LDA": 2.2}, "each element's rough share of the states at the Fermi level within the atoms' spheres, in r²SCAN, %": {"Ni": 86, "Al": 8, "Rh": 6}, "the relaxed cells, in PBEsol": {"density, g/cm³": 6.19, "the perfect crystal's density, g/cm³": 6.1, "swelling over the perfect crystal with as many sites, % by volume (unsure by 0.5 points or more)": 1.3, "the largest principal strain of any cell against the perfect crystal, at equal volumes, % (unsure by up to 2 points)": 0.2, "rms move of the atoms from their sites, Å": 0.03, "shortest and typical distance from an atom of the first element to the nearest of the second, Å": {"Rh–Rh": [2.89, 4.51], "Rh–Ni": [2.83, 2.85], "Rh–Al": [2.5, 2.51], "Ni–Ni": [2.83, 2.85], "Ni–Al": [2.44, 2.47], "Al–Al": [2.79, 2.84]}}, "the first cell": {"vectors, Å": [[0.005, -11.48, 5.734], [2.863, -5.739, -11.462], [14.372, 2.87, 2.88]], "atoms, Å": [["Al", 4.28, -10.08, -7.18], ["Al", 4.3, -15.77, -4.3], ["Al", 4.28, -12.94, -4.26], ["Al", 4.3, -12.92, -1.42], ["Al", 4.26, -10.05, -4.24], ["Al", 4.31, -10.05, -1.42], ["Al", 4.29, -10.03, 1.41], ["Al", 4.3, -10.01, 4.32], ["Al", 4.3, -7.12, -7.16], ["Al", 4.28, -7.15, -4.26], ["Al", 4.31, -7.17, -1.43], ["Al", 4.32, -7.18, 1.42], ["Al", 4.34, -7.2, 4.27], ["Al", 4.3, -4.31, -7.15], ["Al", 4.3, -4.3, -4.28], ["Al", 4.31, -4.3, -1.42], ["Al", 4.31, -4.31, 1.43], ["Al", 7.22, -10.05, -7.21], ["Al", 4.29, -12.93, 1.42], ["Al", 4.29, -1.45, -1.41], ["Al", 4.29, -1.45, 1.41], ["Al", 7.17, -15.75, -4.32], ["Al", 7.21, -12.94, -4.26], ["Al", 7.19, -12.93, -1.41], ["Al", 7.23, -10.05, -4.24], ["Al", 7.19, -10.05, -1.42], ["Al", 7.22, -10.03, 1.41], ["Al", 7.23, -10.02, 4.32], ["Al", 7.18, -7.17, -7.16], ["Al", 7.21, -7.15, -4.26], ["Al", 7.19, -7.17, -1.43], ["Al", 7.19, -7.18, 1.43], ["Al", 7.2, -7.17, 4.3], ["Al", 10.07, -12.91, -4.29], ["Al", 7.16, -4.29, -7.13], ["Al", 7.19, -4.3, -4.29], ["Al", 7.2, -4.31, -1.43], ["Al", 7.19, -4.31, 1.43], ["Al", 7.19, -4.31, 4.3], ["Al", 7.22, -12.94, 1.42], ["Al", 7.22, -1.46, -1.41], ["Al", 7.22, -1.46, 1.41], ["Al", 10.08, -7.2, -7.14], ["Al", 7.23, -10.02, 7.15], ["Al", 10.07, -12.92, -1.42], ["Al", 10.06, -10.05, -4.28], ["Al", 10.06, -10.04, -1.42], ["Al", 10.06, -10.04, 1.44], ["Al", 10.06, -10.03, 4.31], ["Al", 10.06, -7.18, -4.29], ["Al", 10.07, -7.18, -1.42], ["Al", 10.06, -7.18, 1.44], ["Al", 10.06, -7.17, 4.31], ["Al", 12.93, -12.9, -4.29], ["Al", 10.09, -4.29, -7.14], ["Al", 10.07, -4.31, -4.29], ["Al", 10.07, -4.31, -1.42], ["Al", 10.06, -4.32, 1.44], ["Al", 10.06, -4.31, 4.31], ["Al", 10.06, -1.43, -4.29], ["Al", 10.06, -1.43, -1.42], ["Al", 10.06, -1.44, 1.44], ["Al", 12.92, -7.19, -7.16], ["Al", 10.06, 1.45, 1.44], ["Al", 12.93, -12.9, -1.42], ["Al", 12.93, -10.05, -4.29], ["Al", 12.93, -10.04, -1.42], ["Al", 12.93, -10.04, 1.45], ["Al", 12.93, -10.04, 4.32], ["Al", 12.93, -7.19, -4.28], ["Al", 12.93, -7.18, -1.42], ["Al", 12.93, -7.19, 1.45], ["Al", 12.93, -7.18, 4.31], ["Al", 12.93, -7.17, 7.17], ["Al", 12.93, -4.3, -7.15], ["Al", 12.91, -4.33, -4.3], ["Al", 12.91, -4.33, -1.39], ["Al", 12.93, -4.31, 1.44], ["Al", 12.92, -4.31, 4.3], ["Al", 15.79, -10.05, -4.29], ["Al", 12.9, -1.4, -4.3], ["Al", 12.9, -1.4, -1.38], ["Al", 12.92, -1.43, 1.45], ["Al", 12.9, -1.46, 4.27], ["Al", 12.92, 1.45, 1.45], ["Al", 15.76, -4.27, -7.18], ["Al", 15.79, -12.91, -1.42], ["Al", 15.8, -10.05, -1.41], ["Al", 15.8, -10.05, 1.46], ["Al", 1.43, -12.91, 1.45], ["Al", 15.77, -7.2, -4.26], ["Al", 15.8, -7.18, -1.41], ["Al", 1.42, -10.05, -1.42], ["Al", 1.43, -10.05, 1.43], ["Al", 1.43, -10.03, 4.29], ["Al", 15.79, -4.3, -4.28], ["Al", 15.82, -4.33, -1.38], ["Al", 1.43, -7.18, -1.43], ["Al", 1.43, -7.18, 1.42], ["Al", 4.27, -12.94, -7.19], ["Al", 15.81, -1.41, -4.3], ["Al", 1.44, -4.27, -4.26], ["Al", 1.42, -4.3, -1.42], ["Al", 1.45, -4.34, 1.4], ["Al", 1.43, -1.42, -1.43], ["Al", 4.32, -7.14, -10.06], ["Ni", 14.35, -2.87, 5.72], ["Ni", 17.23, -14.33, -2.86], ["Ni", 2.85, -14.35, -5.73], ["Ni", 2.86, -14.36, -2.85], ["Ni", 2.86, -11.5, -5.72], ["Ni", 2.85, -11.49, -2.84], ["Ni", 2.86, -11.49, 0.0], ["Ni", 2.88, -11.47, 2.87], ["Ni", 2.87, -8.61, -5.73], ["Ni", 2.86, -8.62, -2.84], ["Ni", 2.86, -8.61, 0.0], ["Ni", 2.87, -8.61, 2.85], ["Ni", 2.86, -5.73, -8.61], ["Ni", 2.84, -5.72, -5.71], ["Ni", 2.87, -5.73, -2.84], ["Ni", 2.88, -5.75, 0.0], ["Ni", 2.89, -5.76, 2.86], ["Ni", 2.86, -2.87, -5.72], ["Ni", 2.86, -2.86, -2.85], ["Ni", 2.87, -2.88, 0.0], ["Ni", 2.86, 0.03, -0.01], ["Ni", 5.73, -14.32, -5.73], ["Ni", 5.74, -14.35, -2.84], ["Ni", 5.75, -11.5, -2.84], ["Ni", 5.75, -11.48, 0.01], ["Ni", 5.72, -8.61, -8.6], ["Ni", 5.75, -8.61, -2.85], ["Ni", 5.76, -8.6, -0.02], ["Ni", 5.77, -8.63, 2.86], ["Ni", 5.77, -8.6, 5.73], ["Ni", 5.76, -5.71, -8.61], ["Ni", 5.73, -5.75, -5.7], ["Ni", 5.75, -5.72, -2.85], ["Ni", 5.76, -5.74, 0.0], ["Ni", 5.77, -5.75, 2.84], ["Ni", 5.74, -2.88, -5.72], ["Ni", 5.75, -2.86, -2.86], ["Ni", 5.76, -2.89, 0.0], ["Ni", 5.77, -2.86, 2.85], ["Ni", 5.76, 0.01, 0.0], ["Ni", 8.64, -14.36, -2.85], ["Ni", 8.62, -11.49, -5.72], ["Ni", 8.64, -11.5, -2.84], ["Ni", 8.64, -11.48, 0.0], ["Ni", 8.63, -11.48, 2.87], ["Ni", 8.62, -8.61, -5.72], ["Ni", 8.64, -8.6, -2.84], ["Ni", 8.63, -8.6, 0.0], ["Ni", 8.64, -8.6, 2.87], ["Ni", 8.64, -8.58, 5.74], ["Ni", 8.64, -5.73, -5.73], ["Ni", 8.64, -5.73, -2.86], ["Ni", 8.63, -5.74, 0.0], ["Ni", 8.63, -5.74, 2.87], ["Ni", 8.64, -2.88, -5.72], ["Ni", 8.65, -2.88, -2.86], ["Ni", 8.64, -2.89, 0.0], ["Ni", 8.64, -2.89, 2.87], ["Ni", 8.65, 0.0, 0.0], ["Ni", 11.51, -14.33, -2.85], ["Ni", 11.48, -11.48, -5.72], ["Ni", 11.5, -11.47, -2.85], ["Ni", 11.49, -11.47, 0.01], ["Ni", 11.48, -11.46, 2.89], ["Ni", 11.49, -8.63, -5.72], ["Ni", 11.49, -8.61, -2.85], ["Ni", 11.5, -8.61, 0.01], ["Ni", 11.49, -8.61, 2.88], ["Ni", 11.49, -8.6, 5.74], ["Ni", 11.49, -5.74, -8.59], ["Ni", 11.51, -5.75, -5.72], ["Ni", 11.49, -5.76, -2.85], ["Ni", 11.49, -5.76, 0.02], ["Ni", 11.49, -5.75, 2.87], ["Ni", 11.5, -5.74, 5.74], ["Ni", 11.5, -2.86, -5.72], ["Ni", 11.5, -2.87, -2.85], ["Ni", 11.49, -2.87, 0.02], ["Ni", 11.48, -2.89, 2.86], ["Ni", 11.48, 0.02, 0.02], ["Ni", 11.47, 0.01, 2.87], ["Ni", 14.35, -14.33, -2.85], ["Ni", 14.36, -11.48, -2.85], ["Ni", 14.36, -11.47, 0.01], ["Ni", 14.37, -11.48, 2.89], ["Ni", 14.36, -8.62, -5.72], ["Ni", 14.36, -8.62, -2.84], ["Ni", 14.36, -8.62, 0.02], ["Ni", 14.36, -8.62, 2.89], ["Ni", 14.37, -8.61, 5.75], ["Ni", 14.36, -5.75, -5.73], ["Ni", 14.36, -5.74, -2.84], ["Ni", 14.36, -5.76, 0.03], ["Ni", 14.36, -5.74, 2.88], ["Ni", 14.36, -5.74, 5.73], ["Ni", 14.34, -2.85, -5.71], ["Ni", 14.36, -2.87, 0.02], ["Ni", 14.35, -2.88, 2.86], ["Ni", 14.36, 0.02, 0.04], ["Ni", 14.37, 0.01, 2.88], ["Rh", 2.85, -8.61, -8.62], ["Rh", 5.75, -11.5, -5.72], ["Rh", 5.76, -11.48, 2.88], ["Rh", 5.74, -8.61, -5.71], ["Rh", 8.63, -5.73, -8.61], ["Rh", 14.35, -2.86, -2.83]]}, "run_times": ["relaxations with the learned potential PET-MAD, and not DFT, 4 runs (212 atoms): 18 to 32 s each on 4 vCPUs (AMD EPYC).", "PBEsol test for moments, in VASP, 4 runs (212 atoms): 1,128 to 2,625 s each on 32 vCPUs (AMD EPYC, Intel Xeon).", "PBEsol relaxation, in VASP, 4 runs (212 atoms): 535 to 1,625 s each on 32 vCPUs (AMD EPYC, Intel Xeon).", "r²SCAN single point with optical matrix elements, in VASP, 6 runs (212 atoms): 2,786 to 4,125 s each on 32 vCPUs (AMD EPYC, Intel Xeon).", "PBEsol single point with optical matrix elements, in VASP, 6 runs (212 atoms): 1,692 to 2,894 s each on 32 vCPUs (AMD EPYC).", "LDA single point with optical matrix elements, in VASP, 6 runs (212 atoms): 1,475 to 3,003 s each on 32 vCPUs (AMD EPYC)."]}